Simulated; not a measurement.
{"formula": "La2Al3Si", "space_group": "Pmm2", "property": "Bader charges", "method": {"name": "r²SCAN, with Bader's analysis of the density", "program": "our DFT code", "known_error": "In our tests on over 100 crystals, our DFT code's and VASP's mean charges of an element differed by 0.01 e in the median, and by about 0.3 e at most, in perchlorates, where our DFT code's match a calculation with all the electrons."}, "notes": ["Sites are numbered by element in the order of the structure's list, and are given only where an element's atoms differ by 0.05 e or more.", "A Bader charge is not an oxidation state: in a salt it's usually smaller, and in an alloy it also counts how the atoms share the space.", "Our own script averages the atoms' charges, and gives any maximum of the density on a bond between two like atoms of a non-metal or metalloid to those atoms.", "Electrons between the atoms, as in an electride, count as an atom's unless the density has a maximum there."], "structure": {"cell": {"a": 4.349, "b": 4.463, "c": 7.535}, "sites": [["La", "1a", 0, 0, 0], ["La", "1c", 0.5, 0, 0.4856], ["Al", "1b", 0, 0.5, 0.3237], ["Al", "1b", 0, 0.5, 0.6619], ["Al", "1d", 0.5, 0.5, 0.8311], ["Si", "1d", 0.5, 0.5, 0.1587]], "relaxed_in": "r²SCAN", "starting_structure": "a calculated one from the Alexandria database"}, "values": {"mean_charges_e": {"La": 1.37, "Al": -0.14, "Si": -2.32}, "charges_of_unlike_sites_e": {"Al1": 0.07, "Al2": 0.21, "Al3": -0.69}, "mean_basin_volumes_Å3": {"La": 24.5, "Al": 21.5, "Si": 32.9}}, "ground_state": {"method": "r²SCAN", "program": "our DFT code", "energy_above_hull_meV_per_atom": 8, "magnetic_order": "none"}, "run_times": {"this_property": ["Our DFT code, r²SCAN single point with Bader charges (6 atoms, 630 k-points): 24 s on 4 vCPUs (AMD EPYC)."]}}